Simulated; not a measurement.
{"formula": "NbOI3", "space_group": "C2", "property": "spontaneous polarisation and its reversal", "method": {"name": "r²SCAN+rVV10, by the Berry phase along a path from a relaxed non-polar structure, at 0 K", "program": "The DFT code, with our own scripts for that structure, the path, the branch and the barrier", "known_error": "In our tests on 22 ferroelectric phases, the polarisation at 0 K was typically 28% from the one measured at finite temperature and usually too high, by half or more in all five with barriers under 5 meV per atom. At worst it was 6.6 times the measured one in SrBi₂Ta₂O₉ and 3.5 times in Sn₂P₂S₆, or 1.9 and 2.3 times other published values, which we took up only after seeing those misses. No measurement tests the barrier or the field."}, "notes": ["The polarisation is the change from the reference, a non-polar structure halfway to the reversed crystal, on the one branch that the Berry phase follows over 5 points of a path from there to the crystal, which are interpolated and not relaxed. It is the charge that this route carries, and one that moves other atoms, or turns whole molecules, can give another size or the opposite sign.", "The reference was relaxed with its symmetry held, and is given with its own axes, origin and order of sites.", "The shifts of the crystal's sites run from the reference to the crystal, and are measured from the mean of the O atoms.", "The reference is the top of the path. Another route could be easier.", "The ideal field comes from the path's steepest slope of the energy against the polarisation, with the whole crystal turning over at once. Real crystals switch at far lower fields, by moving the walls between domains, if they don't break down first.", "Of two far references that were found, DFT was given only the one that a learned potential, PET-OMat, chose after relaxing each itself. No value here is the potential's.", "References were sought only in the crystal's primitive cell. An antipolar order that needs a larger cell wasn't tried, and could lie far lower, even below the crystal.", "The values leave out spin–orbit coupling."], "caution": "Some of these results are doubtful; see the notes after them.", "structure": {"cell": {"a": 14.592, "b": 3.929, "c": 12.611, "beta": 120.01}, "sites": [["Nb", "4c", 0.1238, 0, 0.1963], ["O", "4c", 0.1176, 0.5421, 0.1869], ["I", "4c", 0.1048, 0.0567, 0.9548], ["I", "4c", 0.1082, 0.0491, 0.3974], ["I", "4c", 0.1671, 0.5501, 0.7093]], "relaxed_in": "r²SCAN+rVV10", "starting_structure": "a calculated one from the Materials Project"}, "values": {"spontaneous_polarisation_μC_per_cm2": 16.4, "switching_barrier_upper_bound_meV_per_atom": 3.3, "polar_well_depth_upper_bound_meV_per_atom": 3.3, "ideal_switching_field_upper_bound_MV_per_cm": 1.6, "its_components_along_the_axes_μC_per_cm2": {"b": -16.4}, "quanta_between_branches_μC_per_cm2": {"b": 20.1}, "shifts_along_the_polarisation_Å": {"Nb": 0.17, "O": 0.0, "I1": -0.06, "I2": -0.03, "I3": -0.03}, "reference_band_gap_eV": 0.82, "reference_energy_above_the_crystal_meV_per_atom": 3.3, "reference_structure": {"space_group": "C2/m", "cell": {"a": 14.628, "b": 3.86, "c": 12.662, "beta": 119.88}, "sites": [["Nb", "4i", 0.1232, 0, 0.1959], ["O", "4i", 0.3833, 0, 0.814], ["I", "4i", 0.1053, 0, 0.9547], ["I", "4i", 0.1083, 0, 0.3972], ["I", "4i", 0.3322, 0, 0.2905]]}}, "ground_state": {"method": "r²SCAN+rVV10", "program": "dft", "energy_above_hull_meV_per_atom": 1, "magnetic_order": "none"}, "notes_on_the_results": {"notes": ["The path has a gap at every point that was calculated.", "The search went on to far references, which take a large shear, or a shift of over 1.2 Å for some atom or 0.56 Å as a root mean square. Their paths' values are printed only for comparison, since a real crystal may well not switch by so long a route.", "A far one, in space group I2_12_12_1, lies 145 meV per atom above the crystal. Its unrelaxed path's barrier is 195 meV per atom, and it carries 26.4 μC/cm².", "The remaining notes are on the crystal's structure and ground state.", "At its size, the gap in r²SCAN+rVV10 is typically 20 to 40% too narrow, by our tests, and can be under half the real one."]}, "run_times": {"this_property": ["r²SCAN+rVV10 relaxation, 5 runs (10 atoms): from 5 s (81 k-points, 2 steps) to 29 s (81 k-points, 9 steps) on 16 vCPUs, summing to 82 s.", "r²SCAN+rVV10 single point with band energies, 4 runs (10 atoms): from 8 s (81 k-points, bands at 39 k-points) to 21 s (81 k-points, bands at 101 k-points) on 16 vCPUs, summing to 59 s.", "r²SCAN+rVV10 single point with band energies (10 atoms, 81 k-points, bands at 7 k-points): 11 s on 4 vCPUs (AMD EPYC).", "r²SCAN+rVV10 single point with Berry-phase polarisation, 14 runs (10 atoms, 7×7×7 k-mesh): 12 to 35 s each on 16 vCPUs, summing to 5.2 min.", "The learned potential PET-OMat, screening of polarisation-switching paths (10 atoms, 2 paths): 11 s on 4 vCPUs (AMD EPYC).", "Together these used 2.0 vCPU-hours."]}}